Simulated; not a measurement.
{"formula": "C5H9N2O8Sm", "space_group": "C222_1", "property": "Bader charges", "method": {"name": "r²SCAN+rVV10, with Bader's analysis of the density", "program": "our DFT code", "known_error": "In our tests on ten compounds of lanthanides with 4f in the core, our DFT code's charge on the lanthanide was 0.03 to 0.08 e higher than VASP's, and no other element's differed by more."}, "notes": ["Sites are numbered by element in the order of the structure's list, and are given only where an element's atoms differ by 0.05 e or more.", "A Bader charge is not an oxidation state: in a salt it's usually smaller, and in an alloy it also counts how the atoms share the space.", "Our own script averages the atoms' charges, and gives any maximum of the density on a bond between two like atoms of a non-metal or metalloid to those atoms.", "The remaining notes are on the crystal's structure and ground state.", "Sm is calculated as trivalent, with its 4f electrons held in the core, so their moment and levels are left out. Its PAW file is pslibrary's, regenerated with an added f projector that was set by agreement with VASP.", "Sm's empty 4f level may really lie below the conduction band, and narrow the gap.", "The gap in r²SCAN+rVV10 is usually too narrow, unless a real 4f level lies inside it."], "values": {"mean_charges_e": {"N": -1.34, "H": 0.27, "Sm": 2.35, "C": 1.64, "O": -1.3}, "charges_of_unlike_sites_e": {"H1": 0.07, "H2": 0.18, "H3": 0.06, "H4": 0.5, "H5": 0.06, "H6": 0.52, "C1": 1.74, "C2": 1.31, "C3": 1.72, "C4": 1.73}, "mean_basin_volumes_Å3": {"N": 17.8, "H": 4.7, "Sm": 14.7, "C": 6.5, "O": 15.8}}, "structure": {"cell": {"a": 6.688, "b": 18.752, "c": 8.468}, "sites": [["N", "8c", 0.1383, 0.0606, 0.1672], ["H", "4a", 0.7391, 0, 0], ["H", "4b", 0, 0.151, 0.25], ["H", "4b", 0, 0.8164, 0.25], ["H", "8c", 0.1562, 0.0066, 0.1725], ["H", "8c", 0.1783, 0.2121, 0.4595], ["H", "8c", 0.2341, 0.0907, 0.1014], ["Sm", "4b", 0, 0.3569, 0.25], ["C", "4a", 0.5739, 0, 0], ["C", "4b", 0, 0.0929, 0.25], ["C", "4b", 0, 0.8752, 0.25], ["C", "8c", 0.2236, 0.2578, 0.5339], ["O", "8c", 0.0157, 0.4496, 0.4337], ["O", "8c", 0.1631, 0.0935, 0.725], ["O", "8c", 0.1774, 0.319, 0.4867], ["O", "8c", 0.1823, 0.2548, 0.1589]], "relaxed_in": "r²SCAN+rVV10", "starting_structure": "a measured one from the Crystallography Open Database"}, "ground_state": {"method": "r²SCAN+rVV10", "program": "our DFT code", "energy_above_hull_meV_per_atom": 131, "magnetic_order_without_4f_moments": "none"}, "notes_on_the_results": {"notes": ["The basins leave out 5% of the cell, where the density is under 0.001 electrons per bohr³."]}, "run_times": {"this_property": ["Our DFT code, r²SCAN+rVV10 single point with Bader charges (50 atoms, 72 k-points): 39 s on 16 vCPUs (AMD EPYC)."]}}